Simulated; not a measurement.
{"formula": "ScZrAl", "space_group": "P4/nmm", "property": "electric field gradients and quadrupole couplings", "method": {"name": "r²SCAN", "program": "dft", "known_error": "In our tests on 74 crystals, none a known magnet or with a U, 83 quadrupole couplings lay typically 10% from the measured ones, but small ones can be far off, and in four salts with nearly degenerate d orbitals Fe's Mössbauer splittings were mostly 1.6 to 3 times too large."}, "notes": ["The gradients are for atoms at rest. Vzz is the tensor's principal value of largest size. A coupling is the size of eQVzz/h, for the isotope's tabulated quadrupole moment Q (Stone, IAEA, INDC(NDS)-0833, 2021).", "The gradients are those of the magnetic state, whose order, uneven filling of the orbitals or slight distortion can give a site a gradient or an asymmetry that the structure's symmetry forbids. Where it makes a site's atoms differ, the largest is given. An NQR line leaves out the hyperfine field of that order, which would split it."], "caution": "Some of these results are doubtful; see the notes after them.", "structure": {"origin_choice": 2, "cell": {"a": 3.119, "c": 12.948}, "sites": [["Sc", "2c", 0.25, 0.25, 0.0977], ["Zr", "2c", 0.25, 0.25, 0.4087], ["Al", "2c", 0.25, 0.25, 0.748]], "relaxed_in": "r²SCAN", "starting_structure": "a calculated one from the Alexandria database"}, "values": {"sites": {"Sc": {"Vzz_1e21_V_per_m2": -1.25, "asymmetry": 0.0, "isotope": "45Sc", "quadrupole_coupling_size_MHz": 6.67, "highest_NQR_line_MHz": 1.43}, "Zr": {"Vzz_1e21_V_per_m2": 0.53, "asymmetry": 0.0, "isotope": "91Zr", "quadrupole_coupling_size_MHz": 2.26, "highest_NQR_line_MHz": 0.678}, "Al": {"Vzz_1e21_V_per_m2": -2.15, "asymmetry": 0.0, "Vzz_axis": "along c", "isotope": "27Al", "quadrupole_coupling_size_MHz": 7.6, "highest_NQR_line_MHz": 2.28}}}, "ground_state": {"method": "r²SCAN", "program": "dft", "energy_above_hull_meV_per_atom": 82, "magnetic_order": "ferromagnetic", "kind_of_order_is_decided_in_this_method": false}, "notes_on_the_results": {"notes": ["By Löwdin's projections, Al's p orbital along the axis of Vzz holds 0.99 electrons, and the two across it 0.77 each on average. These counts move charge from anions to cations, so they compare only between sites with like neighbours, and to about 0.03 electron. In our tests such counts followed large changes of a gradient, but not always those of about 10%.", "At Sc and Zr, a coarser mesh of k-points may change the gradient by up to a quarter, or by 0.04 × 10²¹ V/m² where it is small.", "The remaining notes are on the crystal's structure and ground state.", "The magnetic order is undecided, since the lowest states are too close to rank with confidence. DFT often gives a metal weak moments that the real one lacks, so this one's may not be real."]}, "run_times": {"this_property": ["r²SCAN single point with electric field gradients, 2 runs (6 atoms, spin-polarised): 26 s (1,452 k-points) and 58 s (3,136 k-points) on 16 vCPUs (Intel Xeon).", "r²SCAN single point (6 atoms, 676 k-points, spin-polarised): 60 s on 4 vCPUs (Intel Xeon).", "Together these used 26 vCPU-minutes."]}}